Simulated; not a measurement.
{"formula": "BaPt5Ga3", "space_group": "Cmcm", "property": "relaxed structure and formation energy", "method": {"name": "r²SCAN", "program": "our DFT code", "known_error": "On alloys and other crystals with few anions or none in our tests, it missed measured formation enthalpies by 0.05 eV per atom and volumes by 1.5% on average. Its competing phases and elements may have used any of our builds. Put on one zero, their energies agreed within 0.13 meV per atom in nine of ten, but about one magnetic run in fifty ended in another state."}, "notes": ["A learned potential took the relaxation's first steps, and DFT finished it. No distortion of lower symmetry was looked for, except any that an order of spins or orbitals brings, so the crystal may be unstable against one.", "The values with spin–orbit coupling rest on a further run, with no atom moved. All the others leave it out. In our tests on six compounds, our DFT code and VASP differed by 0.01 eV per atom on average in the coupling's effect on the formation energy.", "The hull is built from a list of measured and predicted phases of these elements, in the same method. Most of those were relaxed by a learned potential and then loosely by DFT, which in a few left the potential's cell as it was.", "In our tests the cohesive energies of 22 transition metals missed by 0.4 eV per atom on average, and a compound carries its elements' errors in proportion.", "The states at the Fermi level are averaged over about 0.1 eV.", "A label such as Pt1 counts that element's sites, in the structure's order.", "The formation energy is relative to bcc Ba, fcc Pt and α-Ga.", "Our list of phases has no other structure of this formula, so none was compared."], "structure": {"cell": {"a": 4.09, "b": 13.02, "c": 12.794}, "sites": [["Ba", "4c", 0, 0.1687, 0.25], ["Pt", "4a", 0, 0, 0], ["Pt", "8f", 0, 0.1979, 0.57], ["Pt", "8f", 0, 0.4509, 0.1432], ["Ga", "4c", 0, 0.8979, 0.25], ["Ga", "8f", 0, 0.3808, 0.5395]], "relaxed_in": "r²SCAN", "before_relaxation": {"source": "a calculated one from the Alexandria database", "space_group": "Cmcm", "cell": {"a": 4.126, "b": 13.135, "c": 12.917}, "sites": [["Ba", "4c", 0, 0.1676, 0.25], ["Pt", "4a", 0, 0, 0], ["Pt", "8f", 0, 0.1978, 0.5699], ["Pt", "8f", 0, 0.4499, 0.1431], ["Ga", "4c", 0, 0.8977, 0.25], ["Ga", "8f", 0, 0.381, 0.5406]]}}, "values": {"formation_energy_eV_per_atom": -0.767, "energy_above_hull_meV_per_atom": 30, "cohesive_energy_eV_per_atom": 5.1, "band_gap_eV": 0.0, "states_at_fermi_level_per_eV_per_atom": 0.33, "unenhanced_sommerfeld_coefficient_mJ_per_K2_per_mol_of_atoms": 0.79, "density_g_per_cm3": 12.89, "volume_Å3_per_atom": 18.92, "magnetic_order": "none", "formation_energy_with_spin_orbit_eV_per_atom": -0.734, "band_gap_with_spin_orbit_eV": 0.0, "states_at_fermi_level_with_spin_orbit_per_eV_per_atom": 0.33, "dimensions_of_bonding": 3, "is_polar": false, "nearest_neighbours_Å": {"Pt–Ga": 2.41, "Ba–Ga": 3.44}, "neighbours": {"Ba": "7 Ga (4 at 3.44, 1 at 3.53 and 2 at 3.62 Å), 12 Pt at 3.54 to 3.92 Å and 2 Ba at 4.09 Å", "Pt1": "4 Ga at 2.62 Å, 6 Pt (2 at 2.73 and 4 at 2.82 Å) and 2 Ba at 3.88 Å [2 more Ga at 3.46 Å]", "Pt2": "4 Ga (1 at 2.41, 1 at 2.62 and 2 at 2.68 Å), 5 Pt (1 at 2.73, 2 at 2.97 and 2 at 3.04 Å) and 2 Ba at 3.54 Å", "Pt3": "4 Ga (1 at 2.51, 2 at 2.55 and 1 at 2.56 Å), 5 Pt (1 at 2.73, 2 at 2.82 and 2 at 2.97 Å) and 3 Ba (2 at 3.75 and 1 at 3.92 Å) [1 more Pt at 3.88 Å]", "Ga1": "6 Pt (4 at 2.55 and 2 at 2.62 Å) and 3 Ba (1 at 3.53 and 2 at 3.62 Å) [2 more Pt at 3.46 Å]", "Ga2": "7 Pt at 2.41 to 2.68 Å, 1 Ga at 3.26 Å and 2 Ba at 3.44 Å"}, "lowest_mixture_of_other_formulas": [{"formula": "Ba3Pt11Ga4", "space_group": "C2/m", "share_of_atoms": 0.5, "formation_energy_eV_per_atom": -0.824, "structure_is_from": "our own calculations"}, {"formula": "PtGa", "space_group": "P6_3/mmc", "share_of_atoms": 0.333, "formation_energy_eV_per_atom": -0.708, "structure_is_from": "Alexandria"}, {"formula": "BaPt3Ga2", "space_group": "P6/mmm", "share_of_atoms": 0.167, "formation_energy_eV_per_atom": -0.895, "structure_is_from": "OQMD"}], "energy_above_that_mixture_meV_per_atom": 30}, "notes_on_the_results": {"notes": ["The relaxed crystal is itself among the listed phases, one from Alexandria.", "No lower state came from starting with parallel spins."]}, "run_times": {"relaxation_and_ground_state": ["The learned potential PET-MAD, first guess at the structure, which DFT may not use (18 atoms): 10 s on 4 vCPUs (Intel Xeon).", "Our DFT code, r²SCAN single point, 2 runs (18 atoms): 35 s (96 k-points, light settings) and 51 s (40 k-points, spin-polarised) on 4 vCPUs (Intel Xeon).", "Our DFT code, r²SCAN single point, 3 runs (18 atoms): from 13 s to 24 s (both of those: 96 k-points, spin-polarised, light settings) on 16 vCPUs, summing to 50 s.", "Our DFT code, r²SCAN relaxation (18 atoms, 108 k-points, 6 steps): 20 s on 16 vCPUs (AMD EPYC).", "Our DFT code, r²SCAN single point with band energies (18 atoms, 180 k-points, bands at 124 k-points): 41 s on 16 vCPUs (AMD EPYC).", "Our DFT code, r²SCAN single point with density of states (18 atoms, 96 k-points, 768-point k-mesh for the density of states): 25 s on 16 vCPUs (AMD EPYC).", "Our DFT code, r²SCAN+SOC single point with density of states (18 atoms, 96 k-points, 768-point k-mesh for the density of states): 2.6 min on 16 vCPUs (AMD EPYC).", "Together these used 85 vCPU-minutes."]}}